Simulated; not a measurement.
{"formula": "PtHg", "space_group": "P4/mmm", "property": "sound speeds, the Debye temperature, and rough estimates of the thermal conductivity", "method": {"name": "Christoffel's equation for sound, starting from the crystal as relaxed in r²SCAN", "program": "VASP 6.6.1", "run_in": "r²SCAN", "by_quantity": ["Debye temperature, longitudinal speed of sound, transverse speed of sound: r²SCAN, from the elastic constants"], "in_general": "The elastic constants, from strained cells in the ground state's own method, give the speeds and the Debye temperature. Cahill's model gives the conductivity of a glass, and Slack's formula a rough one for the crystal, with no scattering calculated and the anharmonicity guessed from Poisson's ratio. In our test on 51 measured crystals, with r²SCAN's elastic constants, Slack's was typically off by a factor of 2.6, either way. The ground state's own program gives the stresses. Our own scripts fit the elastic constants to them, and apply the published formulas."}, "structure": {"cell": {"a": 2.999, "c": 3.917}, "sites": [["Pt", "1a", 0, 0, 0], ["Hg", "1d", 0.5, 0.5, 0.5]], "relaxed_in": "r²SCAN", "starting_structure": "a measured one from the Crystallography Open Database"}, "values": {"longitudinal_sound_speed_of_a_polycrystal_in_km/s": 3.35, "shear_sound_speed_of_a_polycrystal_in_km/s": 1.37, "Debye_mean_of_the_sound_speeds_in_km/s": 1.54, "highest_sound_speed_in_any_direction_in_km/s": 3.51, "lowest_sound_speed_in_any_direction_in_km/s": 1.12, "acoustic_impedance_of_a_polycrystal_in_MRayl": 62.5, "Debye_temperature_from_the_elastic_constants_in_K": 177, "least_lattice_thermal_conductivity_at_300_K_by_Cahill's_model_in_W/(m_K)": 0.48, "lattice_thermal_conductivity_at_300_K_by_Slack's_formula_in_W/(m_K)": null}, "notes_on_the_results": {"notes": ["Sound, from the elastic constants by VASP's r²SCAN: in a polycrystal 3.35 km/s lengthwise and 1.37 in shear, from a bulk modulus of 163 GPa, a shear modulus of 35.1 GPa and a density of 18.65 g/cm³. Its acoustic impedance is 62.5 MRayl.", "The three waves' speeds in km/s are 3.51, 1.38 and 1.12 along a; 3.31, 1.38 and 1.38 along c. Over all directions they range from 1.12 to 3.51.", "Debye temperature: 177 K, from a mean speed of 1.54 km/s, which is over the single crystal's directions and weights the slowest waves most.", "Cahill's model gives 0.48 W/(m K) at 300 K for the conductivity that its lattice would have as a glass, which is roughly the least that it could have.", "In r²SCAN it is a metal, whose electrons carry and scatter heat, so Slack's estimate is left out."]}, "run_times": {"this_calculation": ["The learned potential PET-OMat, finite-difference Hessian to precondition DFT's relaxation, 4 runs (2 atoms): 1 s each on 4 vCPUs (Intel Xeon), summing to 4 s.", "VASP, r²SCAN relaxation in a fixed cell for the elastic constants, 4 runs (2 atoms, 15,309 k-points, 1 step): 2.9 to 10 min each on 32 vCPUs, summing to 25 min.", "Together these used 13 vCPU-hours."]}}